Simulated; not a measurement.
{"formula": "Sr2IrZn7", "space_group": "P-4m2", "property": "optical response and colour of a metal", "method": {"name": "r²SCAN", "program": "dft", "known_error": "In our tests on 21 metals, its reflectance near 633 nm missed the measured one by 4 percentage points in the median, but by 19 to 28 in copper, TiN and AuAl₂, and in an earlier test by 38 in VN."}, "notes": ["The spectrum is that of independent particles, without local fields or spin–orbit coupling. The free electrons' damping isn't calculated, but taken as 0.1 eV. The transitions between bands are smeared by 0.1 eV, and their lifetimes, which would smooth peaks and dips, are left out.", "A reflectance is a flat surface's at normal incidence, and the colour is that of its mirror reflection in daylight. They and ε are means over polarisations. The film is free-standing and has that mean ε, and the sunlight is AM1.5G. The sphere is far smaller than the wavelength, and a value for a range is a mean over photon energy.", "The lowest plasmon is taken as the first energy at which ε₁ rises through zero with an ε₂ under 2, or under 5 if that zero is sharp. The strongest peak of energy loss can lie far higher. Over 8 eV ε₁ often grazes zero, so the plasmon can be many eV wide, and another zero could have counted. Its energy hasn't been tested against measurement."], "values": {"unscreened_plasma_energy_of_free_electrons_eV": 4.9, "least_unscreened_plasma_energy_over_polarisations_eV": 2.67, "polarisation_of_plasmon_and_onset": "across c", "lowest_plasmon_eV": 11.48, "interband_onset_eV": null, "reflectance_percent": {"450 nm": 58, "550 nm": 66, "633 nm": 70, "650 nm": 70}, "permittivity_at_633_nm": {"ε1": -12, "ε2": 13}, "interband_ε2": {"0.5 eV": 85, "0.75 eV": 56, "1 eV": 45, "1.25 eV": 27, "1.5 eV": 20, "2 eV": 12, "3 eV": 7.8, "5 eV": 5.4}, "plasmonic_quality_−ε1/ε2_at_633_nm": 0.95, "colour_CIELAB": {"L*": 85, "a*": 0, "b*": 8, "C*": 8}, "sunlight_absorbed_by_an_opaque_piece_percent": 29, "daylight_through_a_10_nm_film_percent": 33, "width_of_hyperbolic_range_eV": 0.0, "absorption_of_a_small_sphere_in_water_um2_per_um3": {"400 to 700 nm": 24, "700 to 1350 nm": 3.8}, "mean_interband_ε2_from_800_to_2500_nm": 44}, "structure": {"cell": {"a": 4.207, "c": 10.995}, "sites": [["Sr", "2g", 0, 0.5, 0.2449], ["Ir", "1a", 0, 0, 0], ["Zn", "1b", 0.5, 0.5, 0], ["Zn", "1c", 0.5, 0.5, 0.5], ["Zn", "1d", 0, 0, 0.5], ["Zn", "2g", 0, 0.5, 0.6325], ["Zn", "2g", 0, 0.5, 0.8724]], "relaxed_in": "r²SCAN", "starting_structure": "a calculated one from the Alexandria database"}, "ground_state": {"method": "r²SCAN", "program": "dft", "energy_above_hull_meV_per_atom": 75, "magnetic_order": "none"}, "notes_on_the_results": {"notes": ["The free electrons' plasma energy is 4.90 eV (5.7 across c and 2.7 along c). The plasmon is given for light polarised across c, where the crystal conducts best. With the transitions between bands, the lowest plasmon lies at 11.48 eV, where that polarisation's ε₁ rises through zero and ε₂, with the free electrons' part, is 0.94.", "For light polarised across c, the ε₂ of the transitions between bands is already over 1 at 0.3 eV, the lowest energy that is looked at, so no onset is given. A clear window, in which it stays under 1 just above the plasmon, is looked for only where the plasmon lies under 5 eV.", "At 633 nm, by axis, ε is −15 + 12i across c and −6.7 + 15i along c. Depending on the polarisation, it reflects 75% across c and 60% along c, a contrast of 16 points by the unrounded values.", "The absorption of a small sphere of it in water has no strong, clear peak between 0.5 and 5 eV, but rises to 100 μm² per μm³ by 5 eV. The sphere's plasmon needs ε₁ near −3.5 and a small ε₂.", "From 4.13 eV to 4.52 eV, ε₁ is negative for one polarisation and positive for another, and that is the widest of several such stretches. But to count as hyperbolic it has to be larger in size than ε₂ in both, and no such range is 0.05 eV wide. Within that stretch it comes nearest at 4.40 eV, where ε is −3.1 + 4.9i across c and 0.53 + 7.0i along c."]}, "run_times": {"this_property": ["r²SCAN single point with independent-particle optics (10 atoms, 300 k-points, 75-point k-mesh for the optics, 136 bands, k·p interpolation between the k-points): 72 s on 4 vCPUs (AMD EPYC)."]}}